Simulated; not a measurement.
{"formula": "Co2TiO4", "space_group": "Imma", "property": "relaxed structure and formation energy", "method": {"name": "r²SCAN+U (U = 2.3 eV on Co and 1.4 eV on Ti)", "program": "dft", "known_error": "On oxides and halides with a U in our tests, it missed measured formation enthalpies by 0.03 eV per atom and volumes by 1% on average. Its competing phases and elements may have used any of our builds. Put on one zero, their energies agreed within 0.13 meV per atom in nine of ten, but about one magnetic run in fifty ended in another state."}, "notes": ["The hull is built from a list of measured and predicted phases of these elements, in the same method. Most of those were relaxed by a learned potential and then loosely by DFT, which in a few left the potential's cell as it was.", "The energies of the metals with a U, and of O₂, F₂ and Cl₂, each have a shift that is fitted to measured formation enthalpies.", "A label such as Co1 counts that element's sites, in the structure's order.", "The formation energy is relative to Co's fitted energy, Ti's fitted energy and O₂'s fitted energy.", "The relaxed crystal is itself among the listed phases, one from the Materials Project.", "In our tests on oxides, the gap in r²SCAN with a U missed measured ones by 0.5 eV on average, and was about as often too wide as too narrow.", "r²SCAN+U can choose the wrong magnetic order, or give one to a crystal that really has none."], "caution": "Some of these results are doubtful; see the notes after them.", "values": {"formation_energy_eV_per_atom": -2.145, "energy_above_hull_meV_per_atom": 15, "band_gap_eV": 1.26, "gap_is_direct": false, "least_direct_gap_eV": 1.45, "density_g_per_cm3": 5.03, "volume_Å3_per_atom": 10.84, "magnetic_order": "ferrimagnetic", "kind_of_order_is_decided_in_this_method": true, "net_moment_μB_per_formula_unit": 0.0, "dimensions_of_bonding": 3, "is_polar": false, "nearest_neighbours_Å": {"Ti–O": 1.95, "Co–O": 1.96}, "neighbours": {"Co1": "6 O (4 at 2.06 and 2 at 2.16 Å) [CoO₆ octahedron, angles 81 to 99°]", "Co2": "4 O (2 at 1.96 and 2 at 2.01 Å) [CoO₄ tetrahedron]", "Ti": "6 O (2 at 1.95 and 4 at 1.99 Å) [TiO₆ octahedron, angles 83 to 97°]", "O1": "1 Ti at 1.95 Å and 3 Co (1 at 1.96 and 2 at 2.06 Å)", "O2": "2 Ti at 1.99 Å and 2 Co at 2.01 and 2.16 Å"}, "shortest_distances_of_other_pairs_Å": {"Co–Co": 2.96, "Ti–Ti": 2.99, "Co–Ti": 3.0}, "lowest_mixture_of_other_formulas": [{"formula": "CoTiO3", "space_group": "R-3", "share_of_atoms": 0.714, "formation_energy_eV_per_atom": -2.507, "structure_is_from": "the Materials Project"}, {"formula": "CoO", "space_group": "P6_3mc", "share_of_atoms": 0.286, "formation_energy_eV_per_atom": -1.233, "structure_is_from": "the Materials Project"}], "energy_above_that_mixture_meV_per_atom": -2}, "measured": ["Measured on Co2TiO4 (phase not stated): density 5.1 g/cm³ (cubic crystals).", "Measured on Co2TiO4 (spinel, Fd-3m): density 5.12 g/cm³ (X-ray density).", "Measured on Co2TiO4 (Fd-3m): density 5.1 g/cm³.", "Measured on Co2TiO4 (Fd-3m): formation enthalpy -1447 kJ/mol (298 K)."], "structure": {"cell": {"a": 5.912, "b": 5.987, "c": 8.576}, "sites": [["Co", "4c", 0.25, 0.25, 0.25], ["Co", "4e", 0, 0.25, 0.6365], ["Ti", "4a", 0, 0, 0], ["O", "8h", 0, 0.012, 0.2269], ["O", "8i", 0.2228, 0.25, 0.9991]], "relaxed_in": "r²SCAN+U (U = 2.3 eV on Co and 1.4 eV on Ti)", "before_relaxation": {"source": "a calculated one from the Materials Project", "space_group": "Imma", "cell": {"a": 5.767, "b": 5.878, "c": 8.622}, "sites": [["Co", "4c", 0.25, 0.25, 0.25], ["Co", "4e", 0, 0.25, 0.6413], ["Ti", "4a", 0, 0, 0], ["O", "8h", 0, 0.0229, 0.2309], ["O", "8i", 0.227, 0.25, 0.9921]]}}, "notes_on_the_results": {"notes": ["A learned potential took the relaxation's first steps, and DFT finished it. Its relaxation looked for no distortion of lower symmetry, except any that an order of spins or orbitals brings. A separate calculation of its harmonic phonons, in the same method, gave an imaginary mode. That may mean that the crystal would distort at 0 K, but in a metal or a magnet it can also be only an error of that calculation. These values are for the structure as given.", "Through its 6 O, Co1 shares edges with 2 Co and 4 Ti, and corners with 6 Co (Co–O–Co 120 to 121°). Through its 4 O, Co2 shares corners with 6 Co (Co–O–Co 120 to 121°) and 6 Ti. Through its 6 O, Ti shares edges with 4 Co and 2 Ti, and corners with 6 Co.", "The crystal lies 15 meV per atom above another structure of this formula, one built by analogy with a form of Mn₂TiO₄, in space group P4_322. That structure has a formation energy of −2.160 eV per atom and 10.9 Å³ per atom, and is listed with 28 atoms in its primitive cell. On its own mesh of k-points, that structure's gap is 2.4 eV in r²SCAN+U (a full calculation may find another magnetic order, and a gap that differs by about 1 eV).", "The CoO in the mixture lies 4 meV per atom below its usual form, which is in space group Fm-3m (COD 1533087).", "In rougher runs, whose k-points may differ, another magnetic order lies only 0.8 meV per Co above the one that is given, and has a gap in r²SCAN+U that is about 0.4 eV wider.", "Occupations of the d shells' natural orbitals, out of 1 for each spin, with U = 2.3 eV on Co and 1.4 eV on Ti: Co1, majority 1.00 × 3, 0.99 × 2 and minority 0.99, 0.98, 0.15, 0.12, 0.04; Co2, majority 1.00 × 2, 0.99 × 3 and minority 0.99 × 2, 0.11, 0.09 × 2; Ti, majority 0.31, 0.30, 0.17 × 2, 0.15 and minority 0.30, 0.29, 0.18, 0.16, 0.13.", "The electrons with a U may settle in several states, and this is the lowest that a search found in this cell.", "The band gap runs from the top of the valence bands at the zone-boundary point k = (0, 0, 1) in the spin of the positive moments to the bottom of the conduction bands at Γ in the other. The least direct gap within one spin lies at the zone-boundary point k = (0, 0, 1). Here k is in the reciprocal axes of the conventional cell."]}, "run_times": {"relaxation_and_ground_state": ["The learned potential PET-OMat, first guess at the structure, which DFT may not use (14 atoms): 10 s on 4 vCPUs (Intel Xeon).", "r²SCAN+U single point, 21 runs: from 8 s (14 atoms, 48 k-points, spin-polarised, light settings) to 47 s (28 atoms, 24 k-points, spin-polarised, light settings) on 4 vCPUs (AMD EPYC), summing to 8.2 min.", "r²SCAN+U single point, 5 runs (spin-polarised): from 15 s (14 atoms, 245 k-points) to 41 s (28 atoms, 160 k-points) on 16 vCPUs (AMD EPYC), summing to 2.0 min.", "r²SCAN+U search for the lowest filling of the orbitals, 2 runs (14 atoms, 16 k-points, spin-polarised, light settings): 10 to 67 s each on 4 vCPUs (AMD EPYC).", "r²SCAN+U relaxation, 3 runs (spin-polarised): from 12 s (14 atoms, 72 k-points, 5 steps) to 63 s (28 atoms, 32 k-points, 5 steps) on 16 vCPUs, summing to 89 s.", "r²SCAN+U single point with band energies, 3 runs (14 atoms, 320 k-points, spin-polarised): from 11 s (bands at 17 k-points) to 14 s (bands at 92 k-points) on 16 vCPUs (AMD EPYC), summing to 38 s.", "Together these used 1.7 vCPU-hours."]}}